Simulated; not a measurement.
{"formula": "MgMnB14", "space_group": "Imma", "property": "magnetocrystalline anisotropy and orbital moments", "method": {"name": "r²SCAN with spin–orbit coupling, in the projected form, by second variation, without the spins' canting", "program": "dft", "known_error": "On insulators with first-row d³ or high-spin d⁵ ions in our tests, it missed the measured anisotropy by up to 0.35 meV per magnetic atom. On eight of those in the DFT code, second variation missed by up to 0.13 meV, which was half of that crystal's measured value, and gave the wrong sign for one with a tiny anisotropy. r²SCAN has no unique form for spins that can tilt. On 60 random magnets with small cells, in the DFT code but with older PAW data and coarser k-meshes, the spin–orbit part in its multicollinear form, which we trust less, differed from the projected form's by a median of 21%, and had the other sign for 6."}, "notes": ["The anisotropy is for 0 K, and includes the dipolar energy. We haven't tested the orbital moments against measurements.", "The remaining notes are on the crystal's structure and ground state.", "r²SCAN can choose the wrong magnetic order, or give one to a crystal that really has none."], "caution": "Some of these results are doubtful; see the notes after them.", "structure": {"cell": {"a": 5.924, "b": 10.414, "c": 8.118}, "sites": [["Mg", "4e", 0, 0.25, 0.637], ["Mn", "4c", 0.25, 0.25, 0.25], ["B", "8h", 0, 0.0833, 0.1745], ["B", "8h", 0, 0.1408, 0.3818], ["B", "8h", 0, 0.1665, 0.973], ["B", "16j", 0.1571, 0.0642, 0.8369], ["B", "16j", 0.2469, 0.0789, 0.0454]], "relaxed_in": "r²SCAN", "starting_structure": "a calculated one from the Alexandria database"}, "values": {"anisotropy_constant_MJ_per_m3": 0.0006, "anisotropy_energy_meV_per_magnetic_atom": 0.0005, "hard_axis": "a", "direction_is_clear_of_the_known_error": false, "orbital_moments_μB": {"spins along b": {"Mn": 0.002}, "spins along c": {"Mn": 0.001}}}, "ground_state": {"method": "r²SCAN", "program": "dft", "energy_above_hull_meV_per_atom": 32, "magnetic_order": "antiferromagnetic"}, "notes_on_the_results": {"notes": ["In the calculated order, spins are opposed in all of the Mn–Mn pairs at 2.96 Å. The real crystal's pattern can be another.", "Spin–orbit coupling is added to the collinear state by second variation. In r²SCAN the spin moments within atomic spheres are Mn ±3.51 μB. Without spin–orbit coupling, and on a rough k-mesh, the gap is about 0.4 eV.", "The easiest direction comes out as b. Spins along c cost 0.0005 meV per magnetic atom more, and along a, the hardest, 0.1151. The barrier between the first two is K = 0.0006 MJ/m³, to within about 0.0008 from the k-points and their smearing. K is too near its error, so which direction is easier isn't settled.", "In meV per magnetic atom, the energy along c less that along b is made of −0.0006 from spin–orbit coupling in second variation and +0.0011 from the dipolar fields between the atoms (without a sample's shape). Half the change in each element's spin–orbit energy is Mg +0.0000, Mn −0.0012, B +0.0013. That splits what two elements cause together equally between them, and would add up to the first part if second order were exact. Here the shares add up to +0.0000, which is far from it, so they are at best a rough guide to which element causes the anisotropy.", "Orbital moments are means over a site's atoms, projected on orthogonalised (Löwdin) atomic orbitals, in second variation, and positive where parallel to the atom's spin.", "The dipolar part is summed over the spin density of the run without spin–orbit coupling. It leaves out each atom's field on itself, taking an atom to be all the points that lie nearest to it. With touching spheres as the atoms, it would be −0.0066 meV per magnetic atom, in place of +0.0011.", "In its projected form, r²SCAN sees the spin density only along the direction that is being tested, so a tilt of the spins away from that direction has no exchange field. Symmetry lets the spins cant when they lie along some of these directions. The projected form leaves out the energy of that canting, which can exceed the whole anisotropy, and reverse its sign. Second variation in the multicollinear form, which includes canting but can also give an ion a false anisotropy, above all one of spin ½, would make the whole energy along c less that along b +0.0395 meV per magnetic atom, in place of +0.0005.", "The finest k-mesh has 600 points, with a smearing of 0.05 eV. The directions are compared by their free energies at that smearing. The PAW data and the cutoff, of 528 eV, are the defaults of the DFT code.", "The remaining notes are on the crystal's structure and ground state.", "Calculated moments can open a gap as narrow as this crystal's in one that is really a metal, as r²SCAN's do in TaSe₂, though a real gap may also be wider."]}, "run_times": {"this_property": ["r²SCAN single point (32 atoms, 75 k-points, spin-polarised): 18 s on 4 vCPUs (Intel Xeon).", "NumPy and SciPy, dipolar sum over the spin density: 15 s on 4 vCPUs (Intel Xeon).", "r²SCAN single point with force-theorem magnetic anisotropy, continued from the converged state, 2 runs (32 atoms, 75 k-points, 600-point k-mesh for the non-self-consistent bands, spin-polarised): 3.4 to 3.9 min each on 4 vCPUs (Intel Xeon).", "Together these used 32 vCPU-minutes."]}}